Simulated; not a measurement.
{"formula": "Ni2O(SO4)", "space_group": "C2/m", "property": "orbital make-up of the electronic states", "method": {"name": "r²SCAN+U (U = 2.4 eV on Ni), with Löwdin's projections of the states", "program": "our DFT code", "known_error": "In our tests on eleven compounds of Cr to Ni, VASP's U, which acts on other orbitals than our DFT code's, gave the d states 1 to 9 points more of the valence edge, in one made the lowest empty state another band's, and moved the d states' centre up by up to 0.4 eV and the anion's p down by up to 0.6 in the five where those were compared, while another choice of orbitals often changes a share by 10 to 60% of itself."}, "notes": ["Our DFT code projects the states on free atoms' orbitals, made orthogonal by Löwdin's method, and our own script averages over energy, so counts and shares are approximate.", "A shell's centre is the mean energy of the middle 80% of its filled states, over all its element's atoms, and its marks are the means around their 10% and 90% points. Its count includes its share of the bonds, so a formally empty shell has one too.", "What a shell has below the lowest energy that is counted, as in the 2s bands of N, O and F, is left out, so its count can be short.", "Energies are from the valence-band top, and states are counted down to −12 eV. A shell may have gaps between its marks, so its centre is a mean and needn't be a level. Weight in a distant band can pull a mark far out, and the centre too.", "The U lowers the filled states of the shell that it acts on and raises the empty ones, so these figures depend on its size.", "The shares of the highest filled and the lowest empty state are means over any states that are degenerate with them. Those within 0.3 eV can differ, since a flatter band nearby can outweigh that state.", "The rest of the states lies in shells that aren't named, such as most elements' outer s, or in no orbital, as between the atoms. Most metals' empty p shells aren't projected on, so their neighbours' counts and shares take in part of that weight.", "The remaining notes are on the crystal's structure and ground state.", "In our tests on oxides of divalent Mn or Ni, the gap in r²SCAN with a U was mostly too narrow, by up to 1.8 eV.", "r²SCAN+U can choose the wrong magnetic order, or give one to a crystal that really has none."], "structure": {"cell": {"a": 9.382, "b": 6.318, "c": 7.553, "beta": 119.96}, "sites": [["Ni", "4e", 0.25, 0.25, 0], ["Ni", "4i", 0.0617, 0, 0.217], ["S", "4i", 0.386, 0, 0.7012], ["O", "4i", 0.1545, 0, 0.0391], ["O", "4i", 0.2799, 0, 0.4807], ["O", "4i", 0.2894, 0, 0.8085], ["O", "8j", -0.0044, 0.3103, 0.7651]], "relaxed_in": "r²SCAN+U (U = 2.4 eV on Ni)", "starting_structure": "a calculated one from the Open Quantum Materials Database"}, "values": {"filled_shells": {"Ni 3d": {"electrons_per_atom": 8.2, "centre_eV": -3.28, "lower_mark_eV": -5.7, "upper_mark_eV": -1.4}, "S 3p": {"electrons_per_atom": 1.2, "centre_eV": -8.01, "lower_mark_eV": -8.8, "upper_mark_eV": -4.5}, "O 2p": {"electrons_per_atom": 5.0, "centre_eV": -4.42, "lower_mark_eV": -8.7, "upper_mark_eV": -1.5}}, "shares_within_0.3_eV_of_the_valence_band_top_percent": {"O 2p": 67, "Ni 3d": 27, "the rest": 6}, "shares_within_0.3_eV_of_the_conduction_band_bottom_percent": {"Ni 3d": 88, "O 2p": 5, "S 3p": 1, "the rest": 6}, "shares_of_the_highest_filled_state_percent": {"O 2p": 66, "Ni 3d": 27, "the rest": 6}, "shares_of_the_lowest_empty_state_percent": {"Ni 3d": 92, "O 2p": 2, "S 3p": 1, "the rest": 5}}, "ground_state": {"method": "r²SCAN+U", "program": "our DFT code", "energy_above_hull_meV_per_atom": 68, "magnetic_order": "antiferromagnetic"}, "run_times": {"this_property": ["Our DFT code, r²SCAN+U single point with density of states (32 atoms, 75 k-points, 605-point k-mesh for the density of states, spin-polarised): 4.0 min on 16 vCPUs (AMD EPYC)."]}}